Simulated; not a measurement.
{"formula": "Ca2ZnIn3", "space_group": "Pmm2", "property": "Bader charges", "method": {"name": "r²SCAN, with Bader's analysis of the density", "program": "our DFT code", "known_error": "In our tests on over 100 crystals, our DFT code's and VASP's mean charges of an element differed by 0.01 e in the median, and by about 0.3 e at most, in perchlorates, where our DFT code's match a calculation with all the electrons."}, "notes": ["Sites are numbered by element in the order of the structure's list, and are given only where an element's atoms differ by 0.05 e or more.", "A Bader charge is not an oxidation state: in a salt it's usually smaller, and in an alloy it also counts how the atoms share the space.", "Our own script averages the atoms' charges, and gives any maximum of the density on a bond between two like atoms of a non-metal or metalloid to those atoms.", "Electrons between the atoms, as in an electride, count as an atom's unless the density has a maximum there."], "caution": "The crystal's structure or ground state is in some doubt; see the notes after the results.", "structure": {"cell": {"a": 3.792, "b": 4.812, "c": 8.37}, "sites": [["Ca", "1a", 0, 0, 0], ["Ca", "1b", 0, 0.5, 0.4877], ["Zn", "1c", 0.5, 0, 0.3225], ["In", "1c", 0.5, 0, 0.6434], ["In", "1d", 0.5, 0.5, 0.1722], ["In", "1d", 0.5, 0.5, 0.8284]], "relaxed_in": "r²SCAN", "starting_structure": "a calculated one from the Alexandria database"}, "values": {"mean_charges_e": {"Ca": 1.35, "Zn": -0.5, "In": -0.73}, "charges_of_unlike_sites_e": {"In1": -0.7, "In2": -0.77, "In3": -0.73}, "mean_basin_volumes_Å3": {"Ca": 15.2, "Zn": 24.7, "In": 32.5}}, "ground_state": {"method": "r²SCAN", "program": "our DFT code", "energy_above_hull_meV_per_atom": 45, "magnetic_order": "none"}, "notes_on_the_results": {"notes": ["The remaining notes are on the crystal's structure and ground state.", "Another structure of this formula, one built by analogy with a form of Ca₂ZnGa₃, in space group Cm, lies 23 meV per atom below the crystal."]}, "run_times": {"this_property": ["Our DFT code, r²SCAN single point with Bader charges (6 atoms, 550 k-points): 28 s on 4 vCPUs (AMD EPYC)."]}}